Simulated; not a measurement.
{"material": "amorphous Dy₀.₉Ta₀.₁O₀.₉₇N₀.₄₂ on GaN", "family": "amorphous insulators on GaN and silicon carbide", "design": {"channel": "GaN", "host": "Dy", "guest": "Ta", "share": 0.1, "nitrogen": 0.3}, "what": "one periodic stack of amorphous Dy₀.₉Ta₀.₁O₀.₉₇N₀.₄₂ and GaN(0001), with two interfaces", "formula": "Dy41Ga120Ta4H18N141O49", "method": "Quenched from the melt with the learned potential PET-MAD, and partly relaxed in r²SCAN (our DFT code) with the channel's inner planes held. The barriers use this stack's line-up, HSE06 edges for the channel, and dielectric-dependent PBE0 edges for the vibrating glass. The channel is two mirrored halves, whose backs are capped with hydrogen and face each other across a gap.", "check_against_measurements": {"summary": "Barriers for holes were compared with 18 photoemission values from three groups, mostly of simple oxides on GaN. A change of insulator within one group's values was 0.63 eV off, against 1.03 eV for predicting no change, but among the metal oxides alone it was hardly better than predicting no change. Barriers for electrons failed the same check (1.6 eV off, no better than no change), and oxynitrides, the interface's own dipole and the other properties are unchecked.", "properties": {"barrier for holes": {"bar": "missed, with an error in a change of 0.63 eV, where 0.5 was allowed and predicting no change gives 1.03", "least_change_taken_as_resolved": "0.65 eV"}}, "failed": {"barrier for electrons": "an error in a change of 1.63 eV, against a bar of 0.50 and 1.60 for predicting no change"}}, "known_limit": "Against 12 measured cases on GaN and SiC, ten of this method's conduction edges were within about 0.8 eV, as often high as low. MgO's was about 3 eV too low, and that of an oxide of Al and Ti 1.5 eV too high. So a change in the barrier for electrons between insulators was no better than predicting none. Where our DFT code holds a lanthanide's 4f shell in the core, it uses pslibrary's PAW files with an added f projector. That projector was set by agreement with VASP, so a repeat in VASP isn't wholly independent.", "caveats": ["The learned potential treated Dy as Y. DFT has Dy with its 4f shell in the core, so the edges leave out any 4f levels.", "By our own rule, a cell is partly crystallised if its cations' strongest Bragg peak is over half a perfect crystal's. Glassy ones have 0.15 to 0.4 of it, and some lie between.", "The hybrid's gaps of these glasses can miss those of real films by about 2 eV either way. Silica's is 9.9 eV against a measured 8.9 (Afanas'ev and Stesmans, 2000), and MgO's barriers on GaN are 2.3 eV for holes and 0.1 for electrons, against a measured 1.2 and 2.8 (Supardan and colleagues, 2019)."], "quench_ps": 13.8, "partly_crystallised": false, "strongest_bragg_peak_of_the_cations": 0.445, "barriers_ev": {"electrons": 1.201, "holes": -0.45}, "r2scan_gap_at_one_k_point_ev": 1.722, "largest_force_left_ev_angstrom": 0.125, "structure_from_learned_potential": {"lattice_angstrom": [[9.567, 5.524, 0.0], [-9.567, 5.524, 0.0], [0.0, 0.0, 47.976]], "sites_fractional": [["Ga", 0.9862, 0.4997, 0.585], ["Ga", 0.1851, 0.8276, 0.5861], ["Ga", 0.0036, 0.0044, 0.588], ["Ga", 0.1784, 0.3414, 0.5849], ["Ga", 0.3419, 0.6633, 0.5831], ["Ga", 0.3346, 0.1651, 0.5878], ["Ga", 0.5222, 0.5153, 0.5845], ["Ga", 0.6678, 0.8528, 0.5837], ["Ga", 0.5201, 0.002, 0.5849], ["Ga", 0.6631, 0.3293, 0.5861], ["Ga", 0.8137, 0.6635, 0.5876], ["Ga", 0.8228, 0.1507, 0.5839], ["N", 0.1663, 0.656, 0.5719], ["N", 0.3451, 0.0027, 0.5734], ["N", 0.1694, 0.1669, 0.5725], ["N", 0.3455, 0.5007, 0.5702], ["N", 0.4962, 0.8323, 0.569], ["N", 0.4996, 0.3343, 0.5731], ["N", 0.6714, 0.6868, 0.569], ["N", 0.845, 0.0019, 0.5697], ["N", 0.6711, 0.1726, 0.5699], ["N", 0.8226, 0.5019, 0.5719], ["N", 0.0042, 0.8294, 0.5775], ["N", 0.9968, 0.3309, 0.5746], ["Ga", 0.1667, 0.6652, 0.5307], ["Ga", 0.3356, 0.0012, 0.5316], ["Ga", 0.1669, 0.1663, 0.5315], ["Ga", 0.3353, 0.5, 0.5301], ["Ga", 0.4997, 0.8332, 0.5294], ["Ga", 0.4994, 0.333, 0.5316], ["Ga", 0.6672, 0.6691, 0.5296], ["Ga", 0.8351, 0.9997, 0.5298], ["Ga", 0.6669, 0.1678, 0.5299], ["Ga", 0.8311, 0.5002, 0.531], ["Ga", 0.9999, 0.8327, 0.5325], ["Ga", 0.9996, 0.3328, 0.5317], ["N", 0.0, 0.5, 0.5173], ["N", 0.1667, 0.8333, 0.5173], ["N", 0.0, 0.0, 0.5173], ["N", 0.1667, 0.3333, 0.5173], ["N", 0.3333, 0.6667, 0.5173], ["N", 0.3333, 0.1667, 0.5173], ["N", 0.5, 0.5, 0.5173], ["N", 0.6667, 0.8333, 0.5173], ["N", 0.5, 0.0, 0.5173], ["N", 0.6667, 0.3333, 0.5173], ["N", 0.8333, 0.6667, 0.5173], ["N", 0.8333, 0.1667, 0.5173], ["Ga", 0.0, 0.5, 0.4766], ["Ga", 0.1667, 0.8333, 0.4766], ["Ga", 0.0, 0.0, 0.4766], ["Ga", 0.1667, 0.3333, 0.4766], ["Ga", 0.3333, 0.6667, 0.4766], ["Ga", 0.3333, 0.1667, 0.4766], ["Ga", 0.5, 0.5, 0.4766], ["Ga", 0.6667, 0.8333, 0.4766], ["Ga", 0.5, 0.0, 0.4766], ["Ga", 0.6667, 0.3333, 0.4766], ["Ga", 0.8333, 0.6667, 0.4766], ["Ga", 0.8333, 0.1667, 0.4766], ["N", 0.1667, 0.6667, 0.4632], ["N", 0.3333, 1.0, 0.4632], ["N", 0.1667, 0.1667, 0.4632], ["N", 0.3333, 0.5, 0.4632], ["N", 0.5, 0.8333, 0.4632], ["N", 0.5, 0.3333, 0.4632], ["N", 0.6667, 0.6667, 0.4632], ["N", 0.8333, 1.0, 0.4632], ["N", 0.6667, 0.1667, 0.4632], ["N", 0.8333, 0.5, 0.4632], ["N", 0.0, 0.8333, 0.4632], ["N", 1.0, 0.3333, 0.4632], ["Ga", 0.1667, 0.6667, 0.4224], ["Ga", 0.3333, 1.0, 0.4224], ["Ga", 0.1667, 0.1667, 0.4224], ["Ga", 0.3333, 0.5, 0.4224], ["Ga", 0.5, 0.8333, 0.4224], ["Ga", 0.5, 0.3333, 0.4224], ["Ga", 0.6667, 0.6667, 0.4224], ["Ga", 0.8333, 1.0, 0.4224], ["Ga", 0.6667, 0.1667, 0.4224], ["Ga", 0.8333, 0.5, 0.4224], ["Ga", 0.0, 0.8333, 0.4224], ["Ga", 1.0, 0.3333, 0.4224], ["N", 0.0, 0.5, 0.4091], ["N", 0.1667, 0.8333, 0.4091], ["N", 0.0, 0.0, 0.4091], ["N", 0.1667, 0.3333, 0.4091], ["N", 0.3333, 0.6667, 0.4091], ["N", 0.3333, 0.1667, 0.4091], ["N", 0.5, 0.5, 0.4091], ["N", 0.6667, 0.8333, 0.4091], ["N", 0.5, 0.0, 0.4091], ["N", 0.6667, 0.3333, 0.4091], ["N", 0.8333, 0.6667, 0.4091], ["N", 0.8333, 0.1667, 0.4091], ["Ga", 0.0, 0.5, 0.3683], ["Ga", 0.1667, 0.8333, 0.3683], ["Ga", 0.0, 0.0, 0.3683], ["Ga", 0.1667, 0.3333, 0.3683], ["Ga", 0.3333, 0.6667, 0.3683], ["Ga", 0.3333, 0.1667, 0.3683], ["Ga", 0.5, 0.5, 0.3683], ["Ga", 0.6667, 0.8333, 0.3683], ["Ga", 0.5, 0.0, 0.3683], ["Ga", 0.6667, 0.3333, 0.3683], ["Ga", 0.8333, 0.6667, 0.3683], ["Ga", 0.8333, 0.1667, 0.3683], ["N", 0.1667, 0.6667, 0.3549], ["N", 0.3333, 1.0, 0.3549], ["N", 0.1667, 0.1667, 0.3549], ["N", 0.3333, 0.5, 0.3549], ["N", 0.5, 0.8333, 0.3549], ["N", 0.5, 0.3333, 0.3549], ["N", 0.6667, 0.6667, 0.3549], ["N", 0.8333, 1.0, 0.3549], ["N", 0.6667, 0.1667, 0.3549], ["N", 0.8333, 0.5, 0.3549], ["N", 0.0, 0.8333, 0.3549], ["N", 1.0, 0.3333, 0.3549], ["H", 0.3333, 1.0, 0.3337], ["H", 0.1667, 0.1667, 0.3337], ["H", 0.3333, 0.5, 0.3337], ["H", 0.5, 0.8333, 0.3337], ["H", 0.6667, 0.6667, 0.3337], ["H", 0.6667, 0.1667, 0.3337], ["H", 0.8333, 0.5, 0.3337], ["H", 0.0, 0.8333, 0.3337], ["H", 1.0, 0.3333, 0.3337], ["Ga", 0.9976, 0.501, 0.0063], ["Ga", 0.1753, 0.8545, 0.9987], ["Ga", 0.9956, 0.0018, 0.9987], ["Ga", 0.1783, 0.3345, 0.9989], ["Ga", 0.3276, 0.6711, 0.9989], ["Ga", 0.3202, 0.1393, 0.9999], ["Ga", 0.5041, 0.5042, 0.9975], ["Ga", 0.668, 0.834, 0.0067], ["Ga", 0.509, 0.0055, 0.9995], ["Ga", 0.6487, 0.3292, 0.9958], ["Ga", 0.8454, 0.6715, 0.0001], ["Ga", 0.8328, 0.1744, 0.9957], ["N", 0.1625, 0.6747, 0.0125], ["N", 0.346, 0.9976, 0.0167], ["N", 0.1642, 0.1628, 0.0131], ["N", 0.3375, 0.5078, 0.0119], ["N", 0.4994, 0.8322, 0.0131], ["N", 0.4849, 0.3289, 0.0124], ["N", 0.6733, 0.6677, 0.0129], ["N", 0.8308, 0.0072, 0.0128], ["N", 0.6719, 0.1761, 0.0123], ["N", 0.8258, 0.4946, 0.0127], ["N", 0.0026, 0.8407, 0.0139], ["N", 0.0064, 0.3355, 0.0116], ["Ga", 0.1678, 0.6699, 0.0543], ["Ga", 0.3351, 0.0003, 0.0556], ["Ga", 0.1671, 0.166, 0.0538], ["Ga", 0.3344, 0.5009, 0.0532], ["Ga", 0.4983, 0.8339, 0.0545], ["Ga", 0.4977, 0.3321, 0.0531], ["Ga", 0.6671, 0.6648, 0.0545], ["Ga", 0.8352, 0.0031, 0.0543], ["Ga", 0.6676, 0.1686, 0.053], ["Ga", 0.8298, 0.4982, 0.0542], ["Ga", 0.001, 0.8348, 0.054], ["Ga", 0.0007, 0.3314, 0.0539], ["N", 0.0, 0.5, 0.0675], ["N", 0.1667, 0.8333, 0.0675], ["N", 0.0, 0.0, 0.0675], ["N", 0.1667, 0.3333, 0.0675], ["N", 0.3333, 0.6667, 0.0675], ["N", 0.3333, 0.1667, 0.0675], ["N", 0.5, 0.5, 0.0675], ["N", 0.6667, 0.8333, 0.0675], ["N", 0.5, 0.0, 0.0675], ["N", 0.6667, 0.3333, 0.0675], ["N", 0.8333, 0.6667, 0.0675], ["N", 0.8333, 0.1667, 0.0675], ["Ga", 0.0, 0.5, 0.1083], ["Ga", 0.1667, 0.8333, 0.1083], ["Ga", 0.0, 0.0, 0.1083], ["Ga", 0.1667, 0.3333, 0.1083], ["Ga", 0.3333, 0.6667, 0.1083], ["Ga", 0.3333, 0.1667, 0.1083], ["Ga", 0.5, 0.5, 0.1083], ["Ga", 0.6667, 0.8333, 0.1083], ["Ga", 0.5, 0.0, 0.1083], ["Ga", 0.6667, 0.3333, 0.1083], ["Ga", 0.8333, 0.6667, 0.1083], ["Ga", 0.8333, 0.1667, 0.1083], ["N", 0.1667, 0.6667, 0.1216], ["N", 0.3333, 1.0, 0.1216], ["N", 0.1667, 0.1667, 0.1216], ["N", 0.3333, 0.5, 0.1216], ["N", 0.5, 0.8333, 0.1216], ["N", 0.5, 0.3333, 0.1216], ["N", 0.6667, 0.6667, 0.1216], ["N", 0.8333, 1.0, 0.1216], ["N", 0.6667, 0.1667, 0.1216], ["N", 0.8333, 0.5, 0.1216], ["N", 0.0, 0.8333, 0.1216], ["N", 1.0, 0.3333, 0.1216], ["Ga", 0.1667, 0.6667, 0.1624], ["Ga", 0.3333, 1.0, 0.1624], ["Ga", 0.1667, 0.1667, 0.1624], ["Ga", 0.3333, 0.5, 0.1624], ["Ga", 0.5, 0.8333, 0.1624], ["Ga", 0.5, 0.3333, 0.1624], ["Ga", 0.6667, 0.6667, 0.1624], ["Ga", 0.8333, 1.0, 0.1624], ["Ga", 0.6667, 0.1667, 0.1624], ["Ga", 0.8333, 0.5, 0.1624], ["Ga", 0.0, 0.8333, 0.1624], ["Ga", 1.0, 0.3333, 0.1624], ["N", 0.0, 0.5, 0.1757], ["N", 0.1667, 0.8333, 0.1757], ["N", 0.0, 0.0, 0.1757], ["N", 0.1667, 0.3333, 0.1757], ["N", 0.3333, 0.6667, 0.1757], ["N", 0.3333, 0.1667, 0.1757], ["N", 0.5, 0.5, 0.1757], ["N", 0.6667, 0.8333, 0.1757], ["N", 0.5, 0.0, 0.1757], ["N", 0.6667, 0.3333, 0.1757], ["N", 0.8333, 0.6667, 0.1757], ["N", 0.8333, 0.1667, 0.1757], ["Ga", 0.0, 0.5, 0.2165], ["Ga", 0.1667, 0.8333, 0.2165], ["Ga", 0.0, 0.0, 0.2165], ["Ga", 0.1667, 0.3333, 0.2165], ["Ga", 0.3333, 0.6667, 0.2165], ["Ga", 0.3333, 0.1667, 0.2165], ["Ga", 0.5, 0.5, 0.2165], ["Ga", 0.6667, 0.8333, 0.2165], ["Ga", 0.5, 0.0, 0.2165], ["Ga", 0.6667, 0.3333, 0.2165], ["Ga", 0.8333, 0.6667, 0.2165], ["Ga", 0.8333, 0.1667, 0.2165], ["N", 0.1667, 0.6667, 0.2299], ["N", 0.3333, 1.0, 0.2299], ["N", 0.1667, 0.1667, 0.2299], ["N", 0.3333, 0.5, 0.2299], ["N", 0.5, 0.8333, 0.2299], ["N", 0.5, 0.3333, 0.2299], ["N", 0.6667, 0.6667, 0.2299], ["N", 0.8333, 1.0, 0.2299], ["N", 0.6667, 0.1667, 0.2299], ["N", 0.8333, 0.5, 0.2299], ["N", 0.0, 0.8333, 0.2299], ["N", 1.0, 0.3333, 0.2299], ["H", 0.3333, 1.0, 0.2511], ["H", 0.1667, 0.1667, 0.2511], ["H", 0.3333, 0.5, 0.2511], ["H", 0.5, 0.8333, 0.2511], ["H", 0.6667, 0.6667, 0.2511], ["H", 0.6667, 0.1667, 0.2511], ["H", 0.8333, 0.5, 0.2511], ["H", 0.0, 0.8333, 0.2511], ["H", 1.0, 0.3333, 0.2511], ["N", 0.3894, 0.3248, 0.7844], ["N", 0.0291, 0.295, 0.8915], ["Dy", 0.264, 0.0565, 0.8829], ["O", 0.1089, 0.8935, 0.855], ["O", 0.694, 0.786, 0.7657], ["Dy", 0.5264, 0.2393, 0.7667], ["O", 0.7829, 0.4048, 0.9118], ["Dy", 0.6024, 0.1261, 0.8348], ["O", 0.8337, 0.0351, 0.8002], ["N", 0.3809, 0.6557, 0.7915], ["O", 0.1511, 0.1075, 0.737], ["O", 0.9906, 0.3421, 0.6635], ["O", 0.7594, 0.2961, 0.7401], ["O", 0.3831, 0.6626, 0.6208], ["Dy", 0.7914, 0.8436, 0.6491], ["O", 0.3077, 0.6869, 0.961], ["O", 0.5304, 0.8973, 0.7305], ["O", 0.9596, 0.5168, 0.6231], ["N", 0.2034, 0.2308, 0.6796], ["O", 0.3448, 0.0124, 0.7757], ["Dy", 0.6345, 0.7819, 0.7186], ["O", 0.1997, 0.7516, 0.8169], ["Dy", 0.3652, 0.2493, 0.9395], ["N", 0.9064, 0.7365, 0.657], ["N", 0.5338, 0.8619, 0.8392], ["Dy", 0.1246, 0.8964, 0.6442], ["Dy", 0.1468, 0.5654, 0.7835], ["N", 0.9735, 0.785, 0.7407], ["Dy", 0.804, 0.5242, 0.8169], ["Dy", 0.9263, 0.3711, 0.705], ["N", 0.5942, 0.3261, 0.9583], ["Dy", 0.2062, 0.9584, 0.8125], ["O", 0.4811, 0.7965, 0.9123], ["O", 0.6168, 0.1166, 0.7884], ["N", 0.6588, 0.5928, 0.6202], ["Dy", 0.7829, 0.5035, 0.651], ["O", 0.3794, 0.1018, 0.8405], ["Dy", 0.4328, 0.8307, 0.6506], ["O", 0.5386, 0.5543, 0.9595], ["O", 0.9331, 0.5763, 0.858], ["Ta", 0.9614, 0.7669, 0.6989], ["Dy", 0.6403, 0.917, 0.8817], ["Dy", 0.1727, 0.2568, 0.7706], ["O", 0.8262, 0.9329, 0.8575], ["O", 0.8499, 0.2037, 0.9574], ["Dy", 0.6578, 0.1984, 0.933], ["Dy", 0.4707, 0.5463, 0.6469], ["O", 0.1884, 0.8398, 0.9037], ["Dy", 0.1569, 0.7114, 0.8617], ["Dy", 0.1439, 0.5206, 0.6413], ["O", 0.2431, 0.8167, 0.6236], ["N", 0.3489, 0.4075, 0.907], ["Dy", 0.8579, 0.5453, 0.7485], ["Dy", 0.4465, 0.8789, 0.7744], ["Dy", 0.3874, 0.3355, 0.7102], ["Dy", 0.3531, 0.8874, 0.9365], ["O", 0.9224, 0.4836, 0.7864], ["Dy", 0.4299, 0.3346, 0.8297], ["Dy", 0.285, 0.6195, 0.7208], ["Dy", 0.8939, 0.7756, 0.8656], ["Dy", 0.4875, 0.2083, 0.6585], ["Dy", 0.9251, 0.9381, 0.7663], ["O", 0.2186, 0.2504, 0.8524], ["Dy", 0.0001, 0.1116, 0.7056], ["N", 0.225, 0.3784, 0.6238], ["O", 0.5256, 0.4148, 0.6722], ["Ta", 0.4084, 0.6605, 0.8315], ["O", 0.0699, 0.329, 0.7993], ["O", 0.1459, 0.0936, 0.9153], ["O", 0.655, 0.2934, 0.6246], ["N", 0.0976, 0.4389, 0.7387], ["Ta", 0.1729, 0.2012, 0.6408], ["O", 0.6788, 0.4859, 0.7736], ["Dy", 0.7291, 0.5417, 0.9351], ["N", 0.5292, 0.5841, 0.8292], ["O", 0.836, 0.2436, 0.8348], ["Ta", 0.2184, 0.3854, 0.8783], ["O", 0.8488, 0.7398, 0.8192], ["O", 0.2112, 0.3249, 0.9609], ["O", 0.7202, 0.3074, 0.6775], ["O", 0.2506, 0.7523, 0.7509], ["O", 0.6782, 0.1259, 0.8843], ["O", 0.9041, 0.5648, 0.7011], ["O", 0.6309, 0.3401, 0.8337], ["O", 0.58, 0.7549, 0.6688], ["Dy", 0.5182, 0.5605, 0.7741], ["O", 0.8568, 0.8811, 0.6971], ["Dy", 0.8667, 0.3513, 0.8762], ["Dy", 0.9822, 0.1567, 0.8329], ["N", 0.3053, 0.1421, 0.628], ["O", 0.2757, 0.6479, 0.6753], ["O", 0.8368, 0.7408, 0.909], ["O", 0.9612, 0.0021, 0.961], ["N", 0.4491, 0.1731, 0.7213], ["Dy", 0.7715, 0.1812, 0.65], ["Dy", 0.714, 0.8311, 0.8169], ["Dy", 0.027, 0.1956, 0.9355], ["O", 0.922, 0.1188, 0.7477], ["O", 0.0891, 0.0622, 0.7982], ["O", 0.5335, 0.0402, 0.6672], ["N", 0.9967, 0.0265, 0.6293], ["N", 0.4581, 0.5615, 0.7276], ["N", 0.2524, 0.561, 0.8596], ["Dy", 0.2363, 0.9636, 0.7339], ["O", 0.4293, 0.1171, 0.9149], ["N", 0.6712, 0.9938, 0.6139], ["Dy", 0.0298, 0.8787, 0.9373], ["O", 0.5366, 0.0113, 0.9617], ["Dy", 0.404, 0.5975, 0.9345], ["Dy", 0.8528, 0.2319, 0.7779], ["Dy", 0.6141, 0.1114, 0.7113], ["N", 0.2311, 0.9812, 0.9662], ["N", 0.1504, 0.885, 0.6897], ["O", 0.8084, 0.1199, 0.6923], ["O", 0.8938, 0.6782, 0.9631]]}, "structure_after_r2scan": {"lattice_angstrom": [[9.567, 5.524, 0.0], [-9.567, 5.524, 0.0], [0.0, 0.0, 47.976]], "sites_fractional": [["Ga", 0.9853, 0.4984, 0.5852], ["Ga", 0.1842, 0.8262, 0.5865], ["Ga", 0.002, 0.0022, 0.5883], ["Ga", 0.1777, 0.3393, 0.5853], ["Ga", 0.3408, 0.6621, 0.5835], ["Ga", 0.3333, 0.1625, 0.588], ["Ga", 0.5211, 0.5138, 0.585], ["Ga", 0.6667, 0.8509, 0.584], ["Ga", 0.5196, 0.0002, 0.5853], ["Ga", 0.6616, 0.3267, 0.5863], ["Ga", 0.8124, 0.6612, 0.5879], ["Ga", 0.8213, 0.1487, 0.5842], ["N", 0.1656, 0.655, 0.572], ["N", 0.3442, 0.0005, 0.5735], ["N", 0.1684, 0.1651, 0.5726], ["N", 0.3446, 0.4997, 0.5705], ["N", 0.4954, 0.8305, 0.5692], ["N", 0.4988, 0.3327, 0.5733], ["N", 0.6706, 0.6848, 0.5691], ["N", 0.8436, 0.9998, 0.5698], ["N", 0.67, 0.1707, 0.5699], ["N", 0.8215, 0.5, 0.572], ["N", 0.0037, 0.8279, 0.5775], ["N", 0.9963, 0.3297, 0.5747], ["Ga", 0.1667, 0.6652, 0.531], ["Ga", 0.3357, 0.001, 0.5319], ["Ga", 0.1667, 0.1661, 0.5317], ["Ga", 0.3354, 0.5, 0.5305], ["Ga", 0.4996, 0.8331, 0.5296], ["Ga", 0.4992, 0.3329, 0.5318], ["Ga", 0.6672, 0.6691, 0.5298], ["Ga", 0.835, 0.9996, 0.53], ["Ga", 0.6667, 0.1676, 0.53], ["Ga", 0.8308, 0.5001, 0.5312], ["Ga", 0.9998, 0.8324, 0.5328], ["Ga", 0.9994, 0.3325, 0.532], ["N", 0.0, 0.5, 0.5173], ["N", 0.1667, 0.8333, 0.5173], ["N", 0.0, 0.0, 0.5173], ["N", 0.1667, 0.3333, 0.5173], ["N", 0.3333, 0.6667, 0.5173], ["N", 0.3333, 0.1667, 0.5173], ["N", 0.5, 0.5, 0.5173], ["N", 0.6667, 0.8333, 0.5173], ["N", 0.5, 0.0, 0.5173], ["N", 0.6667, 0.3333, 0.5173], ["N", 0.8333, 0.6667, 0.5173], ["N", 0.8333, 0.1667, 0.5173], ["Ga", 0.0, 0.5, 0.4766], ["Ga", 0.1667, 0.8333, 0.4766], ["Ga", 0.0, 0.0, 0.4766], ["Ga", 0.1667, 0.3333, 0.4766], ["Ga", 0.3333, 0.6667, 0.4766], ["Ga", 0.3333, 0.1667, 0.4766], ["Ga", 0.5, 0.5, 0.4766], ["Ga", 0.6667, 0.8333, 0.4766], ["Ga", 0.5, 0.0, 0.4766], ["Ga", 0.6667, 0.3333, 0.4766], ["Ga", 0.8333, 0.6667, 0.4766], ["Ga", 0.8333, 0.1667, 0.4766], ["N", 0.1667, 0.6667, 0.4632], ["N", 0.3333, 1.0, 0.4632], ["N", 0.1667, 0.1667, 0.4632], ["N", 0.3333, 0.5, 0.4632], ["N", 0.5, 0.8333, 0.4632], ["N", 0.5, 0.3333, 0.4632], ["N", 0.6667, 0.6667, 0.4632], ["N", 0.8333, 1.0, 0.4632], ["N", 0.6667, 0.1667, 0.4632], ["N", 0.8333, 0.5, 0.4632], ["N", 0.0, 0.8333, 0.4632], ["N", 1.0, 0.3333, 0.4632], ["Ga", 0.1667, 0.6667, 0.4224], ["Ga", 0.3333, 1.0, 0.4224], ["Ga", 0.1667, 0.1667, 0.4224], ["Ga", 0.3333, 0.5, 0.4224], ["Ga", 0.5, 0.8333, 0.4224], ["Ga", 0.5, 0.3333, 0.4224], ["Ga", 0.6667, 0.6667, 0.4224], ["Ga", 0.8333, 1.0, 0.4224], ["Ga", 0.6667, 0.1667, 0.4224], ["Ga", 0.8333, 0.5, 0.4224], ["Ga", 0.0, 0.8333, 0.4224], ["Ga", 1.0, 0.3333, 0.4224], ["N", 0.0, 0.5, 0.4091], ["N", 0.1667, 0.8333, 0.4091], ["N", 0.0, 0.0, 0.4091], ["N", 0.1667, 0.3333, 0.4091], ["N", 0.3333, 0.6667, 0.4091], ["N", 0.3333, 0.1667, 0.4091], ["N", 0.5, 0.5, 0.4091], ["N", 0.6667, 0.8333, 0.4091], ["N", 0.5, 0.0, 0.4091], ["N", 0.6667, 0.3333, 0.4091], ["N", 0.8333, 0.6667, 0.4091], ["N", 0.8333, 0.1667, 0.4091], ["Ga", 0.0, 0.5, 0.3683], ["Ga", 0.1667, 0.8333, 0.3683], ["Ga", 0.0, 0.0, 0.3683], ["Ga", 0.1667, 0.3333, 0.3683], ["Ga", 0.3333, 0.6667, 0.3683], ["Ga", 0.3333, 0.1667, 0.3683], ["Ga", 0.5, 0.5, 0.3683], ["Ga", 0.6667, 0.8333, 0.3683], ["Ga", 0.5, 0.0, 0.3683], ["Ga", 0.6667, 0.3333, 0.3683], ["Ga", 0.8333, 0.6667, 0.3683], ["Ga", 0.8333, 0.1667, 0.3683], ["N", 0.1667, 0.6667, 0.3549], ["N", 0.3333, 1.0, 0.3549], ["N", 0.1667, 0.1667, 0.3549], ["N", 0.3333, 0.5, 0.3549], ["N", 0.5, 0.8333, 0.3549], ["N", 0.5, 0.3333, 0.3549], ["N", 0.6667, 0.6667, 0.3549], ["N", 0.8333, 1.0, 0.3549], ["N", 0.6667, 0.1667, 0.3549], ["N", 0.8333, 0.5, 0.3549], ["N", 0.0, 0.8333, 0.3549], ["N", 1.0, 0.3333, 0.3549], ["H", 0.3333, 1.0, 0.3337], ["H", 0.1667, 0.1667, 0.3337], ["H", 0.3333, 0.5, 0.3337], ["H", 0.5, 0.8333, 0.3337], ["H", 0.6667, 0.6667, 0.3337], ["H", 0.6667, 0.1667, 0.3337], ["H", 0.8333, 0.5, 0.3337], ["H", 0.0, 0.8333, 0.3337], ["H", 1.0, 0.3333, 0.3337], ["Ga", 0.9969, 0.5006, 0.0057], ["Ga", 0.1746, 0.8539, 0.9986], ["Ga", 0.9942, 0.0004, 0.9984], ["Ga", 0.1767, 0.3335, 0.9988], ["Ga", 0.3263, 0.6695, 0.9987], ["Ga", 0.3196, 0.139, 0.9994], ["Ga", 0.503, 0.5034, 0.9972], ["Ga", 0.6671, 0.8331, 0.006], ["Ga", 0.5077, 0.0043, 0.9993], ["Ga", 0.6469, 0.3277, 0.9955], ["Ga", 0.8442, 0.6702, 0.9998], ["Ga", 0.8312, 0.1731, 0.9957], ["N", 0.1618, 0.6739, 0.0125], ["N", 0.3454, 0.9977, 0.0165], ["N", 0.1632, 0.1618, 0.0129], ["N", 0.3365, 0.5067, 0.0119], ["N", 0.4984, 0.831, 0.013], ["N", 0.4843, 0.3286, 0.0124], ["N", 0.6725, 0.6671, 0.0128], ["N", 0.8299, 0.0061, 0.0127], ["N", 0.6705, 0.1747, 0.0122], ["N", 0.8251, 0.4937, 0.0126], ["N", 0.0015, 0.8394, 0.0138], ["N", 0.0055, 0.335, 0.0116], ["Ga", 0.1675, 0.6698, 0.054], ["Ga", 0.3352, 0.0005, 0.0554], ["Ga", 0.167, 0.1658, 0.0535], ["Ga", 0.3344, 0.5008, 0.053], ["Ga", 0.4983, 0.8339, 0.0543], ["Ga", 0.4973, 0.3321, 0.0529], ["Ga", 0.6671, 0.6648, 0.0542], ["Ga", 0.8349, 0.0029, 0.054], ["Ga", 0.6674, 0.1686, 0.0528], ["Ga", 0.8297, 0.4981, 0.0539], ["Ga", 0.0008, 0.8347, 0.0538], ["Ga", 0.0007, 0.3315, 0.0536], ["N", 0.0, 0.5, 0.0675], ["N", 0.1667, 0.8333, 0.0675], ["N", 0.0, 0.0, 0.0675], ["N", 0.1667, 0.3333, 0.0675], ["N", 0.3333, 0.6667, 0.0675], ["N", 0.3333, 0.1667, 0.0675], ["N", 0.5, 0.5, 0.0675], ["N", 0.6667, 0.8333, 0.0675], ["N", 0.5, 0.0, 0.0675], ["N", 0.6667, 0.3333, 0.0675], ["N", 0.8333, 0.6667, 0.0675], ["N", 0.8333, 0.1667, 0.0675], ["Ga", 0.0, 0.5, 0.1083], ["Ga", 0.1667, 0.8333, 0.1083], ["Ga", 0.0, 0.0, 0.1083], ["Ga", 0.1667, 0.3333, 0.1083], ["Ga", 0.3333, 0.6667, 0.1083], ["Ga", 0.3333, 0.1667, 0.1083], ["Ga", 0.5, 0.5, 0.1083], ["Ga", 0.6667, 0.8333, 0.1083], ["Ga", 0.5, 0.0, 0.1083], ["Ga", 0.6667, 0.3333, 0.1083], ["Ga", 0.8333, 0.6667, 0.1083], ["Ga", 0.8333, 0.1667, 0.1083], ["N", 0.1667, 0.6667, 0.1216], ["N", 0.3333, 1.0, 0.1216], ["N", 0.1667, 0.1667, 0.1216], ["N", 0.3333, 0.5, 0.1216], ["N", 0.5, 0.8333, 0.1216], ["N", 0.5, 0.3333, 0.1216], ["N", 0.6667, 0.6667, 0.1216], ["N", 0.8333, 1.0, 0.1216], ["N", 0.6667, 0.1667, 0.1216], ["N", 0.8333, 0.5, 0.1216], ["N", 0.0, 0.8333, 0.1216], ["N", 1.0, 0.3333, 0.1216], ["Ga", 0.1667, 0.6667, 0.1624], ["Ga", 0.3333, 1.0, 0.1624], ["Ga", 0.1667, 0.1667, 0.1624], ["Ga", 0.3333, 0.5, 0.1624], ["Ga", 0.5, 0.8333, 0.1624], ["Ga", 0.5, 0.3333, 0.1624], ["Ga", 0.6667, 0.6667, 0.1624], ["Ga", 0.8333, 1.0, 0.1624], ["Ga", 0.6667, 0.1667, 0.1624], ["Ga", 0.8333, 0.5, 0.1624], ["Ga", 0.0, 0.8333, 0.1624], ["Ga", 1.0, 0.3333, 0.1624], ["N", 0.0, 0.5, 0.1757], ["N", 0.1667, 0.8333, 0.1757], ["N", 0.0, 0.0, 0.1757], ["N", 0.1667, 0.3333, 0.1757], ["N", 0.3333, 0.6667, 0.1757], ["N", 0.3333, 0.1667, 0.1757], ["N", 0.5, 0.5, 0.1757], ["N", 0.6667, 0.8333, 0.1757], ["N", 0.5, 0.0, 0.1757], ["N", 0.6667, 0.3333, 0.1757], ["N", 0.8333, 0.6667, 0.1757], ["N", 0.8333, 0.1667, 0.1757], ["Ga", 0.0, 0.5, 0.2165], ["Ga", 0.1667, 0.8333, 0.2165], ["Ga", 0.0, 0.0, 0.2165], ["Ga", 0.1667, 0.3333, 0.2165], ["Ga", 0.3333, 0.6667, 0.2165], ["Ga", 0.3333, 0.1667, 0.2165], ["Ga", 0.5, 0.5, 0.2165], ["Ga", 0.6667, 0.8333, 0.2165], ["Ga", 0.5, 0.0, 0.2165], ["Ga", 0.6667, 0.3333, 0.2165], ["Ga", 0.8333, 0.6667, 0.2165], ["Ga", 0.8333, 0.1667, 0.2165], ["N", 0.1667, 0.6667, 0.2299], ["N", 0.3333, 1.0, 0.2299], ["N", 0.1667, 0.1667, 0.2299], ["N", 0.3333, 0.5, 0.2299], ["N", 0.5, 0.8333, 0.2299], ["N", 0.5, 0.3333, 0.2299], ["N", 0.6667, 0.6667, 0.2299], ["N", 0.8333, 1.0, 0.2299], ["N", 0.6667, 0.1667, 0.2299], ["N", 0.8333, 0.5, 0.2299], ["N", 0.0, 0.8333, 0.2299], ["N", 1.0, 0.3333, 0.2299], ["H", 0.3333, 1.0, 0.2511], ["H", 0.1667, 0.1667, 0.2511], ["H", 0.3333, 0.5, 0.2511], ["H", 0.5, 0.8333, 0.2511], ["H", 0.6667, 0.6667, 0.2511], ["H", 0.6667, 0.1667, 0.2511], ["H", 0.8333, 0.5, 0.2511], ["H", 0.0, 0.8333, 0.2511], ["H", 1.0, 0.3333, 0.2511], ["N", 0.381, 0.3182, 0.7847], ["N", 0.0248, 0.2942, 0.892], ["Dy", 0.2573, 0.0472, 0.8828], ["O", 0.1, 0.8851, 0.8553], ["O", 0.6851, 0.7802, 0.7661], ["Dy", 0.5163, 0.2305, 0.7675], ["O", 0.7766, 0.4005, 0.9118], ["Dy", 0.595, 0.119, 0.8348], ["O", 0.825, 0.0269, 0.8002], ["N", 0.3755, 0.6495, 0.7924], ["O", 0.1374, 0.0952, 0.7376], ["O", 0.9829, 0.3363, 0.6635], ["O", 0.7553, 0.2911, 0.74], ["O", 0.3789, 0.6591, 0.6211], ["Dy", 0.7875, 0.8367, 0.6496], ["O", 0.3021, 0.6823, 0.961], ["O", 0.5204, 0.8899, 0.7305], ["O", 0.9577, 0.514, 0.6232], ["N", 0.1981, 0.2204, 0.6797], ["O", 0.3357, 0.0036, 0.7759], ["Dy", 0.6295, 0.7788, 0.7194], ["O", 0.1876, 0.744, 0.8169], ["Dy", 0.3587, 0.2426, 0.9385], ["N", 0.9029, 0.7308, 0.657], ["N", 0.526, 0.8548, 0.8403], ["Dy", 0.1209, 0.892, 0.645], ["Dy", 0.1412, 0.5577, 0.7837], ["N", 0.9639, 0.7761, 0.7403], ["Dy", 0.7966, 0.5169, 0.8165], ["Dy", 0.9225, 0.3633, 0.7056], ["N", 0.5877, 0.3219, 0.9585], ["Dy", 0.1977, 0.9523, 0.8128], ["O", 0.4756, 0.7911, 0.9127], ["O", 0.6081, 0.1073, 0.7886], ["N", 0.6567, 0.5924, 0.6204], ["Dy", 0.7807, 0.4972, 0.6514], ["O", 0.3707, 0.094, 0.8407], ["Dy", 0.4248, 0.8228, 0.652], ["O", 0.5365, 0.556, 0.9594], ["O", 0.9245, 0.5682, 0.8577], ["Ta", 0.9553, 0.7579, 0.6993], ["Dy", 0.6362, 0.9116, 0.8818], ["Dy", 0.1659, 0.2523, 0.7701], ["O", 0.8192, 0.9257, 0.8573], ["O", 0.8471, 0.2016, 0.9576], ["Dy", 0.6527, 0.1943, 0.9327], ["Dy", 0.4681, 0.5436, 0.6473], ["O", 0.1843, 0.8359, 0.9038], ["Dy", 0.1478, 0.7025, 0.8612], ["Dy", 0.1395, 0.513, 0.6417], ["O", 0.2406, 0.8144, 0.624], ["N", 0.342, 0.4007, 0.9066], ["Dy", 0.8465, 0.535, 0.7487], ["Dy", 0.438, 0.8705, 0.7746], ["Dy", 0.3827, 0.332, 0.71], ["Dy", 0.3511, 0.8819, 0.936], ["O", 0.9155, 0.4762, 0.7859], ["Dy", 0.4218, 0.3285, 0.8299], ["Dy", 0.281, 0.6125, 0.7213], ["Dy", 0.8848, 0.7673, 0.8649], ["Dy", 0.485, 0.2052, 0.6591], ["Dy", 0.9176, 0.9322, 0.7666], ["O", 0.2084, 0.2428, 0.8523], ["Dy", 0.9921, 0.1023, 0.7058], ["N", 0.2222, 0.3727, 0.6242], ["O", 0.5213, 0.4109, 0.6726], ["Ta", 0.4026, 0.6532, 0.8323], ["O", 0.0603, 0.3198, 0.7991], ["O", 0.1415, 0.0887, 0.9154], ["O", 0.6514, 0.2897, 0.6247], ["N", 0.0981, 0.4262, 0.7385], ["Ta", 0.1706, 0.195, 0.6411], ["O", 0.6704, 0.4787, 0.7741], ["Dy", 0.7251, 0.5389, 0.9347], ["N", 0.5218, 0.5754, 0.8309], ["O", 0.828, 0.2357, 0.8349], ["Ta", 0.2114, 0.3792, 0.878], ["O", 0.8408, 0.7329, 0.8188], ["O", 0.208, 0.3242, 0.9609], ["O", 0.7131, 0.3014, 0.6779], ["O", 0.241, 0.7399, 0.7517], ["O", 0.6723, 0.12, 0.8846], ["O", 0.8982, 0.5565, 0.7009], ["O", 0.6216, 0.3319, 0.8328], ["O", 0.5744, 0.75, 0.6689], ["Dy", 0.5101, 0.5534, 0.774], ["O", 0.8503, 0.8737, 0.6969], ["Dy", 0.8603, 0.3446, 0.876], ["Dy", 0.9759, 0.1489, 0.8322], ["N", 0.3037, 0.1377, 0.6281], ["O", 0.2693, 0.6389, 0.6758], ["O", 0.8345, 0.7368, 0.909], ["O", 0.9582, 0.9982, 0.9609], ["N", 0.4412, 0.1684, 0.7218], ["Dy", 0.7645, 0.1737, 0.6507], ["Dy", 0.7047, 0.823, 0.8169], ["Dy", 0.024, 0.1936, 0.9353], ["O", 0.908, 0.1069, 0.7475], ["O", 0.0806, 0.057, 0.7985], ["O", 0.5298, 0.0355, 0.6677], ["N", 0.9937, 0.02, 0.6296], ["N", 0.4565, 0.5574, 0.7277], ["N", 0.2433, 0.5523, 0.8593], ["Dy", 0.2292, 0.9579, 0.7343], ["O", 0.424, 0.1111, 0.915], ["N", 0.6706, 0.9934, 0.6137], ["Dy", 0.0263, 0.8744, 0.9367], ["O", 0.5332, 0.0079, 0.9617], ["Dy", 0.3958, 0.5899, 0.9342], ["Dy", 0.8438, 0.2221, 0.778], ["Dy", 0.6071, 0.106, 0.7119], ["N", 0.2283, 0.9784, 0.9662], ["N", 0.1446, 0.8742, 0.6902], ["O", 0.8025, 0.1156, 0.6929], ["O", 0.8901, 0.6735, 0.9629]]}, "definitions": "The barrier for holes is the channel's valence edge less the insulator's, and that for electrons is the insulator's conduction edge less the channel's. By our own rule, the glass's valence edge passes over one filled level for every 20 anions, which in oxides usually puts it 0.2 to 0.7 eV under the highest, and with nitrogen can put it further. Its conduction edge passes over up to as many empty levels that are spread over fewer than ten atoms.", "run_times": ["r²SCAN and HSE06 on the channel's crystal in our DFT code (4 atoms): 11 s on 16 vCPUs (Intel Xeon).", "melt, quench and vibrations of the glass with PET-MAD, 6 runs (98 atoms): 1,580 to 2,292 s each on 4 vCPUs (AMD EPYC).", "r²SCAN relaxation of the glass in our DFT code, 6 runs (98 atoms): 202 to 659 s each on 16 vCPUs (AMD EPYC, Intel Xeon).", "levels of the glass in our DFT code, once with HSE06 and twice with dielectric-dependent PBE0, 6 runs (98 atoms): 335 to 746 s each on 16 vCPUs (AMD EPYC, Intel Xeon).", "melt and quench of the insulator on the channel with PET-MAD, 10 runs (283 atoms): 900 to 1,745 s each on 16 vCPUs (AMD EPYC, Intel Xeon).", "r²SCAN relaxation of the stack in our DFT code, 10 runs (373 atoms): 430 to 2,087 s each on 16 vCPUs (AMD EPYC, Intel Xeon)."]}